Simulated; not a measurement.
{"material": "amorphous Ga₁₃In₈Se₇₉", "nominal_atomic_percent": {"Ga": 13.0, "In": 8.0, "Se": 79.0}, "how_its_cells_were_made": "A learned potential (a NEP) cooled 6 melts of about 100 atoms (starting temperature 1200 K) at 0.7 K/ps, under 0.3 GPa, and another, PET-MAD, annealed them. VASP, in r²SCAN+rVV10 without spin, then relaxed each glass's atoms and volume at 0 K. The melts were cooled under a load, which was chosen to bring six trial glasses near their measured densities. So fast a quench leaves more disorder than a real glass has, and the composition may really crystallise or unmix.", "cell": "Number 1 of 6. One cell's values scatter about the glass's.", "atoms_in_the_cell": {"Ga": 12, "In": 8, "Se": 77}, "structure": {"method": "A learned potential's quench, last relaxed in r²SCAN+rVV10 by our DFT code.", "cubic_cell_side_angstrom": 14.059, "positions_angstrom": {"Ga": [[5.21, 5.04, 6.86], [5.77, 12.84, 0.07], [5.44, 8.99, 6.64], [11.67, 5.49, 2.64], [2.69, 5.13, 11.84], [0.73, 7.12, 3.92], [5.77, 3.66, 10.36], [3.21, 3.74, 4.2], [4.22, 7.25, 3.93], [8.91, 0.19, 6.27], [5.44, 12.63, 10.78], [7.99, 1.34, 9.22]], "In": [[10.92, 13.13, 3.46], [0.81, 3.55, 1.48], [11.62, 8.37, 5.17], [3.45, 8.62, 11.36], [8.12, 10.39, 13.02], [4.16, 1.73, 12.63], [8.44, 10.38, 5.94], [8.25, 7.11, 4.47]], "Se": [[7.37, 12.79, 12.24], [11.33, 2.55, 12.24], [9.87, 12.15, 0.98], [9.59, 9.47, 3.83], [10.56, 10.13, 13.95], [7.64, 8.18, 7.12], [6.83, 8.35, 12.17], [7.79, 12.42, 7.28], [11.36, 0.01, 6.0], [5.12, 5.07, 3.19], [12.57, 11.8, 6.41], [4.37, 10.77, 7.83], [11.36, 1.76, 10.05], [8.13, 1.58, 0.63], [0.46, 13.33, 0.17], [3.78, 13.13, 12.41], [13.89, 1.24, 2.75], [1.14, 9.53, 8.87], [8.28, 13.88, 3.87], [8.5, 2.02, 2.87], [11.73, 11.27, 11.31], [5.59, 0.17, 8.91], [4.47, 11.4, 1.63], [12.58, 4.5, 0.69], [3.82, 3.17, 6.41], [6.5, 5.28, 8.81], [0.64, 11.28, 1.43], [12.7, 7.76, 10.18], [9.89, 14.0, 9.72], [12.8, 11.33, 4.09], [12.99, 12.52, 9.61], [9.3, 8.61, 9.93], [9.23, 5.55, 2.34], [11.47, 4.44, 4.83], [1.52, 2.05, 13.13], [2.43, 8.44, 3.01], [11.78, 1.09, 1.93], [6.2, 8.44, 3.16], [4.16, 13.35, 5.07], [2.19, 10.29, 0.02], [3.92, 7.11, 6.33], [3.02, 2.36, 2.3], [13.29, 5.49, 10.32], [5.8, 1.13, 0.82], [0.32, 2.21, 6.25], [10.49, 4.75, 11.83], [1.89, 12.91, 5.79], [0.04, 7.66, 6.3], [10.31, 6.14, 6.01], [12.68, 7.7, 2.82], [8.28, 2.3, 7.07], [12.34, 13.65, 13.81], [1.35, 3.26, 11.12], [11.24, 10.07, 7.29], [0.86, 9.11, 12.43], [1.1, 11.65, 9.81], [9.66, 11.03, 10.29], [3.72, 13.39, 2.78], [5.26, 10.29, 9.96], [1.01, 4.77, 3.97], [6.75, 4.82, 4.91], [1.19, 0.32, 7.44], [4.1, 1.87, 9.8], [0.08, 7.03, 13.49], [8.58, 6.74, 0.36], [8.37, 4.97, 12.87], [10.73, 7.76, 11.53], [1.01, 4.04, 7.51], [4.88, 8.52, 13.53], [7.58, 11.46, 1.48], [12.81, 4.6, 8.2], [2.1, 5.97, 14.04], [7.57, 2.42, 11.26], [5.85, 10.29, 4.6], [4.87, 4.32, 12.56], [2.87, 6.58, 9.98], [1.04, 9.79, 6.47]]}}, "density": {"method": "The volume that VASP's r²SCAN+rVV10 gave after the learned potential's quench.", "known_error": "It was about 4% under the measured density in 32 chalcogenide glasses and films.", "g_per_cm3": 4.68}, "thermal_conductivity": {"method": "Calculated by the harmonic theory of Allen and Feldman, in r²SCAN+rVV10 without spin, by our plane-wave PAW DFT code. That relaxed the cell's atoms again at its volume, to 0.003 eV/Å, and found its force constants by perturbation theory, at 420 eV and Γ. They were interpolated to 4×4×4 wavevectors, with the long-ranged forces of the Born charges. A mode's diffusivity sums its couplings to the others by the heat flux, and we gave that sum's delta function a Gaussian's standard deviation of 0.39 meV, which is four spacings of the lower half of the modes. The modes have Bose–Einstein statistics, and the structure is frozen at every temperature. Anharmonicity, the long free paths of sound waves, any electrons' heat and a film's interfaces are left out.", "known_error": "It usually reads low, and it failed its check on changes. For about 35 chalcogenide glasses and films at room temperature, it gave a median of about 0.75 of the measured value, and 0.6 to 1.15 for eight in ten. Most bulk selenides read about 0.7, as did Ge₂Sb₂Te₅, the best-measured film, while one laboratory's films and two Te-rich glasses mostly read high. It followed the changes among bulk Ge–Ga–Se glasses, but among like tellurides it did worse than assuming none. Other temperatures are unchecked, and many such glasses soften or crystallise below 600 K.", "at_300_k_w_per_m_k": 0.167, "along_x_y_and_z_at_300_k_w_per_m_k": [0.167, 0.181, 0.153], "by_temperature_w_per_m_k": {"100 K": 0.151, "150 K": 0.16, "200 K": 0.164, "250 K": 0.166, "300 K": 0.167, "400 K": 0.168, "500 K": 0.169, "600 K": 0.169}}, "dielectric_response": {"method": "Perturbation theory in r²SCAN+rVV10 by our DFT code, on one shifted k-point, with the ions' part from the harmonic modes at Γ. One soft mode can dominate that part in a cell.", "known_error": "These weren't checked against measurements, and defect levels in a quenched cell's gap can inflate them. In 99 chalcogenide cells the electronic constant was a median 6% above that of a method in VASP, and the static one 9%. In this cell, the program warned that the k-points may be too few for this response.", "electronic_dielectric_constant": 8.58, "static_dielectric_constant": 17.5, "mean_born_charges_e": {"Ga": 2.45, "In": 3.12, "Se": -0.71}}, "run_times": ["r²SCAN+rVV10 relaxation, perturbation theory with a field and Allen–Feldman sums in our DFT code (97 atoms): 3,708 s on 16 vCPUs (AMD EPYC)."]}